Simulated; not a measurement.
{"formula": "Bi4GeSe7", "space_group": "P-3m1", "property": "point defect", "of": {"defect": "Se vacancy", "site": ["Se", "2d", "1/3", "2/3", 0.654]}, "method": {"name": "r²SCAN+rVV10 supercell at one k-point, searched from several starting structures in PBEsol, corrected for its size, and set against HSE06's band edges", "program": "VASP 6.6.1, with our DFT code for the band edges and the permittivity, and pydefect 0.10.1 for the correction", "known_error": "Seven anion vacancies' levels were 0.6 eV from measured ones on average; formation energies were 0.5 eV off for Schottky and Frenkel pairs, nearly all in halides, and a like calculation of neutral oxygen vacancies was 0.8 eV off."}, "notes": ["The remaining notes are on the crystal's structure and ground state.", "The ground state's two gaps alone don't show whether spin–orbit coupling has inverted the bands.", "Without spin–orbit coupling, the gap in r²SCAN+rVV10 of a compound of Pb, Bi or Po can be far wider than the real one, as it is in PbTe and Bi₂Te₃.", "With spin–orbit coupling a gap in r²SCAN+rVV10 is usually too narrow, unless the bands are inverted, so it needn't be nearer the real one than the gap without."], "caution": "Some of these results are doubtful; see the notes after them.", "structure": {"cell": {"a": 4.114, "c": 22.826}, "sites": [["Bi", "2d", "1/3", "2/3", 0.1542], ["Bi", "2d", "1/3", "2/3", 0.4147], ["Ge", "1a", 0, 0, 0], ["Se", "1b", 0, 0, 0.5], ["Se", "2c", 0, 0, 0.2228], ["Se", "2d", "1/3", "2/3", 0.654], ["Se", "2d", "1/3", "2/3", 0.9321]], "relaxed_in": "r²SCAN+rVV10", "starting_structure": "a calculated one from the Alexandria database"}, "values": {"host_band_gap_eV": 0.86, "stable_charges": null, "transition_levels": [{"charges": "+2/+1", "above_valence_band_eV": null, "below_conduction_band_eV": null}, {"charges": "+1/0", "above_valence_band_eV": null, "below_conduction_band_eV": null}], "formation_energy_with_fermi_level_at_valence_band_top_eV": {"+2": 0.54, "+1": null, "0": 1.36}, "formation_energy_with_fermi_level_in_mid_gap_eV": null, "growth_for_these_energies": {"favours_the_defect": "most", "chemical_potentials_from_elements_at_0_K_eV": {"Se": -0.48}, "in_equilibrium_with": ["the phases into which the crystal would decompose, in its place", "elemental Ge", "solid GeSe from Alexandria"]}, "opposite_growth": {"chemical_potentials_from_elements_at_0_K_eV": {"Se": -0.42}, "in_equilibrium_with": ["the phases into which the crystal would decompose, in its place", "solid GeSe from Alexandria", "solid GeSe₂ from the Materials Project"], "adds_to_formation_energy_eV": 0.06}, "unpaired_electrons": {"+2": 0, "+1": 1, "0": 0}}, "ground_state": {"method": "r²SCAN+rVV10", "program": "our DFT code", "energy_above_hull_meV_per_atom": 16, "magnetic_order": "none"}, "notes_on_the_results": {"notes": ["By its imaginary polar vibration the perfect crystal would distort at 0 K, and these numbers are for the undistorted form.", "Charges from +2 to −2 were calculated, in a supercell of 84 atoms whose images lie 10.9 Å apart. There, at one mean-value k-point, away from Γ, VASP relaxed 14 defect structures with PBEsol, and then, with r²SCAN+rVV10, the best at each charge that the defect held. A relaxation stops, often at its first step in the second functional, once it is predicted to gain under 4 meV more in the first or 8 meV in the second, and that gain is counted. One that runs out of steps may have up to 50 meV left. The size correction (after Kumagai and Oba) uses a static permittivity taken as 17 to over 200 by axis. In our DFT code's perturbation theory with r²SCAN a polar vibration is imaginary, at 26i cm⁻¹, so the crystal has no static permittivity of its own, and that vibration is taken as real and very soft. Of three sites it is on the one that is lowest at a charge of +2, by 0.02 and 0.41 eV in PBEsol. Its other charges were started only there, and on another site its levels may differ. Of the four sites that Se has, only three were calculated.", "Aligned by the mean electrostatic potential, HSE06's valence-band top lies 0.13 eV below r²SCAN+rVV10's, and its conduction-band bottom 0.07 eV above r²SCAN+rVV10's, whose gap is 0.65 eV with the supercell's settings. These values leave out spin–orbit coupling, which narrows the ground state's gap by 0.54 eV. Unless it is said below, a deep level stays put while those edges move, so its depth changes by that edge's shift.", "At a charge of +2 the hole has a wide orbital made of the band's own states, so that hole's energy is counted from the valence-band top, and moves with it from r²SCAN to HSE06.", "At a charge of +2, its 3 nearest Bi (at first 2.85 Å away) move about 0.15 Å outwards. At a charge of 0, its 3 nearest Bi (at first 2.85 Å away) move about 0.15 Å inwards.", "These energies put the crystal 16 meV per atom above its competing phases of other formulas, which is within the functional's error, so it is taken as level with them, which narrows the chemical potentials' range or fixes them.", "The following capture's numbers are only for information, and aren't settled, since the energy of one of its two charges isn't. At a charge of +1 the defect can capture a hole from the valence-band top, which frees 0.52 eV. The atoms then move, by 5.0 amu^½ Å in mass-weighted distance, and give 0.31 eV to phonons, so the emission peaks at 0.21 eV. Of that relaxation, 0.08 eV is the correction for the cell's size, mostly for the ions' polarisation beyond it. The motion and its forces are only those within the cell. By the forces that set off that motion, the phonons' mean energy is 12 meV, and so the Huang–Rhys factor is 27. That makes the band 0.14 eV wide at half its height in the cold, and 0.30 eV at 300 K. The two states' parabolas cross 0.04 eV up, which is the classical barrier to capture without light. Any error in HSE06's gap passes into these energies. This capture is at the level (+2/+1), 0.52 eV above the valence-band top and 0.33 eV below the conduction-band bottom. That isn't among the levels above, since the state at a charge of +1 misses being stable by 0.11 eV where it comes nearest. In that state, with one unpaired electron and 48% of the atoms' spin on three Bi, its 3 nearest Bi (at first 2.85 Å away) move by under 0.05 Å on average.", "Not every starting structure settled in the search for a distortion that traps an electron at a charge of +2, so a lower state at a charge of +1 may have been missed.", "These further numbers aren't settled. At a charge of +1 the search for a trapped electron found one that is bound by 0.09 eV, but its level reached the gap's other edge, where this method can't follow it. The distortion that traps the electron costs 0.28 eV, so that its light would peak at 0.48 eV.", "The charge +1 may be stable, since it gives way only to a state with a further hole in a wide orbital, which so small a cell favours. So its energy and levels aren't settled. That charge may be the lowest in mid-gap, so the energy there isn't settled.", "These numbers aren't settled, and are only for information. The charges that came out stable are +2 and 0. With the Fermi level at the valence-band top, the formation energy came out at 1.06 eV at a charge of +1. Counted from the valence-band top, the runs put the level (+2/0) at 0.41 eV. In mid-gap the formation energy came out at 1.36 eV."]}, "run_times": {"this_property": ["Our DFT code, r²SCAN single point, 2 runs (12 atoms): 12 s (144 k-points) and 13 s (36 k-points) on 4 vCPUs (Intel Xeon).", "Our DFT code, r²SCAN single point with band energies (12 atoms, 144 k-points, bands at 71 k-points): 10 s on 16 vCPUs (AMD EPYC).", "Our DFT code, r²SCAN single point with band energies, 2 runs (12 atoms): 10 s (144 k-points, bands at 8 k-points) and 17 s (98 k-points, bands at 4 k-points) on 4 vCPUs (AMD EPYC).", "Our DFT code, HSE06 single point with band energies (12 atoms, 98 k-points, bands at 6 k-points): 4.0 min on 16 vCPUs (AMD EPYC).", "Our DFT code, r²SCAN DFPT Γ-point phonons, permittivity and Born charges with their ground state (12 atoms, 144 k-points, further k-points of its own for the field's response): 3.1 min on 16 vCPUs (AMD EPYC).", "Our DFT code, r²SCAN DFPT Γ-point phonons with their ground state (12 atoms, 450 k-points): 2.8 min on 16 vCPUs (AMD EPYC).", "pydefect, finite-size charge corrections, 21 runs: 3 to 13 s each on 4 vCPUs, summing to 1.9 min.", "Its runs, timed or not, include those on the perfect crystal, and any on an element, but not those behind its hull of competing phases."]}}